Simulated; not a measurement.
{"formula": "Fe3Co2Al3", "space_group": "R3m", "property": "surface energy and work function", "of": {"face": "(1 0 -1 1)", "terminations": ["Fe, with Fe at 0.42 Å and Co at 0.85 Å beneath it as cut", "Al, with Co at 0.42 Å, Al at 0.85 Å, Fe at 1.28 Å and Al at 1.71 Å beneath it as cut"]}, "method": {"name": "r²SCAN on a slab", "program": "dft", "known_error": "In our r²SCAN tests on four faces of Fe and Ni, work functions were 0.25 to 1.0 eV too low, and Fe's mean surface energy matched measurement; other magnets' are untested."}, "notes": ["The surface stress is rough: in our test on one face of a metal, it went from 0.8 to 1.9 N/m with the mesh and the thickness.", "The moments are sizes, for each element's outermost atoms, however deep those lie. Each is within a sphere whose radius is about 0.4 of its atom's shortest bond, so a change in that bond at the face changes the value by that alone.", "The slab's two sides differ, so its energy and stress are their means, and any pair of numbers is in the order of the terminations.", "The slab is bare and stoichiometric. A learned potential (PET-OMat) chose its cut and starting positions, from which r²SCAN relaxed it, with its middle held. A reconstruction may have been missed, and no other thickness was tried.", "The remaining notes are on the crystal's structure and ground state.", "r²SCAN puts the magnetic metals Cr, Fe and Co too low in energy beside many of their compounds, so one that has been made can seem unstable, most of all where that element is among its competing phases.", "r²SCAN can give a metal moments that are too large, or that the real one lacks, and can choose the wrong order."], "caution": "Some of these results are doubtful; see the notes after them.", "values": {"mean_surface_energy_J_per_m2": 2.39, "work_function_eV": [3.63, 4.29], "mean_tensile_surface_stress_averaged_over_directions_N_per_m": 1.8, "outer_atoms_move_out_from_slab_middle_A": [{"Fe": 0.28}, {"Al": 0.0}], "moment_within_spheres_of_topmost_atoms_μB": [{"Fe": 3.24, "Co": 1.18}, {"Fe": 2.61, "Co": 1.7}], "their_moment_within_spheres_in_the_crystal_μB": [{"Fe": 0.9, "Co": 0.61}, {"Fe": 2.11, "Co": 1.01}]}, "structure": {"cell": {"a": 4.007, "c": 19.933}, "sites": [["Fe", "3a", 0, 0, 0], ["Fe", "3a", 0, 0, 0.1225], ["Fe", "3a", 0, 0, 0.4993], ["Co", "3a", 0, 0, 0.2474], ["Co", "3a", 0, 0, 0.7512], ["Al", "3a", 0, 0, 0.3738], ["Al", "3a", 0, 0, 0.6271], ["Al", "3a", 0, 0, 0.8748]], "relaxed_in": "r²SCAN", "starting_structure": "a calculated one from the Alexandria database", "slab": {"atoms": 48, "thickness_A": 10.3, "surface_cell": {"a": 4.01, "b": 13.49, "gamma": 90.0}}}, "ground_state": {"method": "r²SCAN", "program": "dft", "energy_above_hull_meV_per_atom": 112, "magnetic_order": "antiferromagnetic"}, "notes_on_the_results": {"notes": ["Relaxing forms new Fe–Fe bonds of 2.35 Å in place of severed ones.", "It moves Fe atoms by up to 2.4 Å, so the values are of a face that has rearranged, and may no longer end as it was cut.", "The slab was started in the crystal's magnetic order, and no other was tried, but the spins of some Co atoms near a face turned over.", "The cut breaks 29.6 Fe–Al (2.44 to 2.88 Å), 25.9 Fe–Co (2.43 to 2.88 Å), 14.8 Co–Al (2.44 to 2.49 Å), 7.4 Al–Al (2.81 to 2.88 Å) and 3.7 Fe–Fe (2.47 Å) bonds per nm², for the two new faces together.", "The remaining notes are on the crystal's structure and ground state.", "Against the structure on which the magnetic orders were first compared, the lowest one's relaxation shifts atoms by up to 0.04 Å."]}, "run_times": {"this_property": ["The learned potential PET-OMat, first guess at the structure, which DFT may not use (16 atoms): 14 s on 4 vCPUs (AMD EPYC).", "The learned potential PET-OMat, screening and relaxations of candidate slabs, 4 runs (at most 96 atoms): from 27 s (1 face) to 2.6 min (12 faces) on 16 vCPUs (AMD EPYC), summing to 5.5 min.", "r²SCAN relaxation in a fixed cell, 4 runs (spin-polarised, cell with vacuum): from 38 s (16 atoms, 81 k-points, 6 steps) to 6.4 min (48 atoms, 27 k-points, 7 steps) on 16 vCPUs (Intel Xeon), summing to 17 min.", "r²SCAN single point, 8 runs (spin-polarised): from 36 s (16 atoms, 196 k-points, cell with vacuum) to 11 min (96 atoms, 40 k-points, cell with vacuum) on 16 vCPUs (Intel Xeon), summing to 41 min.", "Together these used 17 vCPU-hours.", "These runs were for 4 cuts of its faces together."]}}